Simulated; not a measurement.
{"formula": "Hf6PdBi2", "space_group": "P-62m", "property": "plasma frequency and Fermi velocity", "method": {"name": "r²SCAN", "program": "The DFT code and BoltzTraP2 26.3.1", "known_error": "In our tests on 28 metals, its plasma frequencies missed the measured ones by 13% in the median and were mostly too high, most of all in the magnets Fe and FeSn, at 1.7 and 2.6 times the measured."}, "notes": ["BoltzTraP2 interpolated the bands from 247 irreducible k-points. The sums over the Fermi surface are at 300 K, without spin–orbit coupling. The plasma frequency is Drude's, unscreened. All electrons are taken to have one mean free path λ, which isn't calculated. Correlations that make electrons heavier are left out."], "caution": "Some of these results are doubtful; see the notes after them.", "structure": {"cell": {"a": 7.865, "c": 3.681}, "sites": [["Hf", "3f", 0.3965, 0, 0], ["Hf", "3g", 0.7533, 0, 0.5], ["Pd", "1a", 0, 0, 0], ["Bi", "2d", "1/3", "2/3", 0.5]], "relaxed_in": "r²SCAN", "starting_structure": "a calculated one from the Open Quantum Materials Database"}, "values": {"plasma_frequency_eV": 3.35, "rms_fermi_velocity_1e5_m_per_s": 4.23, "resistivity_times_mean_free_path_1e-16_ohm_m2": 18.9, "lowest_plasma_frequency_eV": 1.5, "highest_plasma_frequency_eV": 5.4, "resistivity_times_mean_free_path_along_best_axis_1e-16_ohm_m2": 7.41, "resistivity_times_mean_free_path_along_worst_axis_1e-16_ohm_m2": 85.8}, "ground_state": {"method": "r²SCAN", "program": "dft", "energy_above_hull_meV_per_atom": 0, "magnetic_order": "none"}, "notes_on_the_results": {"notes": ["The plasma frequency is 1.50 eV in the ab plane and 5.40 along c, with a root mean square of 3.35. On their own k-mesh, these sums have 0.53 states per eV and atom at the Fermi level.", "The resistivity times λ is 85.8 × 10⁻¹⁶ Ω m² in the ab plane and 7.41 along c, with a harmonic mean of 18.9.", "Its free electrons move almost only along one direction. Such a metal often opens a gap by a Peierls distortion, which needs a larger cell or less symmetry than the relaxation allows."]}, "run_times": {"this_property": ["r²SCAN single point with band energies (9 atoms, 275 k-points, bands at 49 k-points): 29 s on 4 vCPUs (AMD EPYC).", "r²SCAN single point with band energies, 4 runs (9 atoms, 275 k-points): from 17 s (bands at 120 k-points) to 39 s (bands at 320 k-points) on 16 vCPUs (AMD EPYC), summing to 1.9 min.", "BoltzTraP2, band interpolation and Boltzmann transport, 3 runs (9 atoms, 8 bands): from 4 s (49 irreducible k-points) to 5 s (247 irreducible k-points) on 4 vCPUs (AMD EPYC), summing to 14 s.", "Together these used 33 vCPU-minutes."]}}